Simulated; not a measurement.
{"formula": "SnSO4", "space_group": "P-1", "property": "Seebeck coefficient against doping and temperature", "of": {"carriers": "holes"}, "method": {"name": "Boltzmann equation at a constant relaxation time, on r²SCAN's bands with spin–orbit coupling and without rVV10", "program": "The DFT code and BoltzTraP2 26.3.1", "known_error": "In our only tests with gaps over 1 eV in r²SCAN, on three oxides and TiCoSb, whose gaps reach 2.2 eV, it fell short of all 14 measured coefficients, typically by a third."}, "notes": ["BoltzTraP2 interpolated the bands from 421 k-points that symmetry leaves distinct, and misses further points near the edges by about 1 meV.", "Each mass is that of one parabolic band with as many holes and the same conductivity or Seebeck coefficient.", "The values without an axis are for grains of all orientations side by side. In so low a symmetry the axes are the conductivity's principal ones, which are found anew at each doping and temperature.", "While one sign of carrier conducts, the coefficient depends on how the relaxation time changes with energy, and not on its length. The second set of values has scattering in proportion to the density of states, which in doped crystals missed measurements by more, nearly always falling short, and sometimes had the wrong sign.", "The highest power factor is sought among the dopings of 10¹⁷ to 10²¹ per cm³ that give the coefficient the carriers' own sign, and leave the Fermi level within 0.5 eV of the gap.", "Doping only moves the Fermi level in the static crystal's bands, which is crude at 10²¹ per cm³. Phonon drag and polarons are left out, and whether the crystal can be so doped or so heated isn't calculated.", "The remaining notes are on the crystal's structure and ground state.", "The gap in r²SCAN+rVV10 is typically 20 to 30% too narrow, by our tests."], "values": {"net_doping_per_cm3": [1e+18, 1e+19, 1e+20, 1e+21], "seebeck_coefficient_microvolt_per_K": {"300 K": [521, 324, 143, 36], "600 K": [609, 412, 220, 72], "900 K": [662, 464, 270, 103]}, "seebeck_coefficient_with_scattering_by_density_of_states_microvolt_per_K": {"300 K": [472, 277, 105, 8], "600 K": [558, 360, 170, 23], "900 K": [605, 407, 213, 43]}, "seebeck_coefficient_by_axis_microvolt_per_K": {"best conducting": {"300 K": [517, 320, 139, 31], "600 K": [602, 405, 213, 62], "900 K": [653, 455, 260, 92]}, "second": {"300 K": [526, 330, 150, 44], "600 K": [621, 423, 232, 86], "900 K": [678, 480, 286, 118]}, "third": {"300 K": [525, 328, 145, 38], "600 K": [612, 414, 222, 74], "900 K": [664, 466, 271, 102]}}, "conductivity_over_relaxation_time_1e18_per_ohm_m_s": {"300 K": [0.024, 0.24, 2.4, 19], "600 K": [0.023, 0.23, 2.2, 18], "900 K": [0.021, 0.21, 2.0, 16]}, "conductivity_over_relaxation_time_by_axis_1e18_per_ohm_m_s": {"best conducting": {"300 K": [0.04, 0.4, 3.8, 27], "600 K": [0.036, 0.36, 3.5, 25], "900 K": [0.031, 0.31, 3.0, 23]}, "second": {"300 K": [0.018, 0.18, 1.8, 17], "600 K": [0.018, 0.18, 1.8, 17], "900 K": [0.017, 0.17, 1.7, 16]}, "third": {"300 K": [0.015, 0.15, 1.5, 12], "600 K": [0.014, 0.14, 1.4, 12], "900 K": [0.013, 0.13, 1.3, 11]}}, "fermi_level_below_the_valence_band_top_eV": {"300 K": [-0.09, -0.03, 0.05, 0.26], "600 K": [-0.24, -0.12, 0.01, 0.25], "900 K": [-0.41, -0.23, -0.04, 0.22]}, "conductivity_mass_in_electron_masses": {"300 K": [1.2, 1.2, 1.2, 1.5], "600 K": [1.2, 1.2, 1.3, 1.6], "900 K": [1.4, 1.4, 1.4, 1.7]}, "seebeck_mass_in_electron_masses": {"300 K": [1.2, 1.2, 1.2, 1.2], "600 K": [1.2, 1.2, 1.2, 1.2], "900 K": [1.2, 1.2, 1.2, 1.2]}, "highest_power_factor_over_relaxation_time_1e10_W_per_m_K2_s": {"300 K": 4.9, "600 K": 12, "900 K": 20}, "doping_at_that_power_factor_per_cm3": {"300 K": 1e+20, "600 K": 3e+20, "900 K": 4e+20}, "seebeck_coefficient_at_that_power_factor_microvolt_per_K": {"300 K": 138, "600 K": 146, "900 K": 157}, "gap_of_these_bands_eV": 3.77}, "structure": {"cell": {"a": 4.79, "b": 4.966, "c": 7.246, "alpha": 96.71, "beta": 100.67, "gamma": 88.03}, "sites": [["Sn", "2i", 0.2298, 0.6949, 0.6991], ["S", "2i", 0.257, 0.8122, 0.191], ["O", "2i", 0.0346, 0.1766, 0.7708], ["O", "2i", 0.2642, 0.6764, 0.9999], ["O", "2i", 0.359, 0.0962, 0.2096], ["O", "2i", 0.4431, 0.6576, 0.3305]], "relaxed_in": "r²SCAN+rVV10", "starting_structure": "a calculated one from the Materials Project"}, "ground_state": {"method": "r²SCAN+rVV10", "program": "dft", "energy_above_hull_meV_per_atom": 72, "magnetic_order": "none"}, "notes_on_the_results": {"notes": ["The bands have a gap of 3.77 eV, against a gap of 3.81 eV without spin–orbit coupling.", "Within 0.3 eV of their top, the valence bands have maxima at the zone-boundary point k = (0, 0.5, −0.5) (one valley). Here k is in the reciprocal axes of the conventional cell. Valleys with a barrier of under 15 meV between them count as one.", "The remaining notes are on the crystal's structure and ground state.", "The crystal's relaxation began in space group P-1 with 24 atoms in the primitive cell, and ended within 0.03 Å of a smaller cell in that group.", "Another structure of this formula, a measured one (COD 2106908) in space group Pnma, lies 18 meV per atom below the crystal."]}, "run_times": {"this_property": ["r²SCAN single point (12 atoms, 60 k-points): 22 s on 4 vCPUs (Intel Xeon).", "r²SCAN single point (12 atoms, 240 k-points): 9 s on 16 vCPUs (AMD EPYC).", "r²SCAN single point with band energies (12 atoms, 60 k-points, bands at 226 k-points): 9 s on 16 vCPUs (AMD EPYC).", "r²SCAN single point with band energies, 2 runs (12 atoms, 60 k-points): 10 s (bands at 15 k-points) and 13 s (bands at 38 k-points) on 4 vCPUs (AMD EPYC).", "r²SCAN+SOC single point with band energies, 3 runs (12 atoms, 60 k-points): from 25 s (bands at 79 k-points) to 56 s (bands at 244 k-points) on 16 vCPUs (Intel Xeon), summing to 1.9 min.", "BoltzTraP2, band interpolation and Boltzmann transport (12 atoms, 5 bands, 421 irreducible k-points): 6 s on 4 vCPUs (AMD EPYC).", "BoltzTraP2, band interpolation and search for valleys (12 atoms, 5 bands, 421 irreducible k-points): 5 s on 4 vCPUs (AMD EPYC).", "Together these used 39 vCPU-minutes."]}}